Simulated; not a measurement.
{"formula": "BaPbGeO4", "space_group": "P2_12_12_1", "property": "lattice thermal conductivity", "of": {"temperature_K": 300}, "method": {"name": "the phonons' Boltzmann equation with three-phonon, four-phonon and isotope scattering, and wave-like tunnelling between branches, on forces from r²SCAN", "program": "The DFT code, phono3py 4.13 and FourPhonon 1.3, with our own scripts for the force constants", "known_error": "In our test of r²SCAN near 300 K on 44 crystals that are bonded in three dimensions, it lay typically 13% above single crystals' measured values and 50% above polycrystals', and one in ten was off by a factor of 2."}, "notes": ["The crystal is taken as perfectly ordered, and any mixing of its elements on one kind of site, as in a solid solution, would usually lower the conductivity, and greatly if their masses differ widely.", "The conductivity is a mean over directions, for the perfect lattice as it is at 0 K, whether or not that survives to this temperature.", "The force constants were fitted to the forces in 70 randomly displaced supercells, with Born charges found by perturbation theory with r²SCAN.", "The strongest bonds set the cubic forces' share, which says little of a loosely held atom.", "The carriers' medians are weighted by the heat that each mode carries, and that of the free path needn't be the product of the other two. These medians follow whichever modes still carry the heat, so more scattering can raise them.", "Branches are counted from the lowest at each wavevector.", "The phonons' mesh has 175 wavevectors, and a listed mode's share of the heat is that of all its equivalent wavevectors together. The modes nearest Γ also stand for the longer waves that the mesh misses, so their shares, and those of the lowest frequencies, depend on the mesh.", "Tunnelling between branches is in the conductivity, and is left out of the shares of the heat and of the medians.", "Wavevectors q are in the reciprocal axes of the conventional cell.", "The vibrations are calculated without spin–orbit coupling, which can shift them with such heavy atoms.", "The remaining notes are on the crystal's structure and ground state.", "The gap in r²SCAN is typically 20 to 30% too narrow, by our tests.", "With spin–orbit coupling a gap in r²SCAN is usually too narrow, so it needn't be nearer the real one than the gap without."], "structure": {"cell": {"a": 6.23, "b": 7.69, "c": 10.209}, "sites": [["Ba", "4a", 0.0222, 0.2503, 0.2142], ["Pb", "4a", 0.0688, 0.4508, 0.5909], ["Ge", "4a", 0.0198, 0.958, 0.5902], ["O", "4a", 0.0636, 0.5496, 0.0603], ["O", "4a", 0.0885, 0.7388, 0.5553], ["O", "4a", 0.2, 0.4829, 0.801], ["O", "4a", 0.2434, 0.0482, 0.6662]], "relaxed_in": "r²SCAN", "starting_structure": "a calculated one from the Materials Project"}, "values": {"conductivity_W_per_m_K": 1.3, "conductivity_by_axis_W_per_m_K": {"a": 1.3, "b": 1.1, "c": 1.5}, "isotopically_pure_conductivity_W_per_m_K": 1.3, "conductivity_in_100_nm_grains_W_per_m_K": 0.98, "conductivity_by_axis_within_one_100_nm_grain_W_per_m_K": {"a": 0.96, "b": 0.85, "c": 1.1}, "frequency_below_which_heat_is_carried_in_100_nm_grains_cm-1": {"50%": 34, "90%": 155}, "percent_of_heat_by_the_lowest_three_branches_in_100_nm_grains": 65, "lattice_thermal_diffusivity_mm2_per_s": 0.67, "isochoric_heat_capacity_MJ_per_m3_K": 1.93, "heat_carriers": {"median_free_path_nm": 32, "median_speed_km_per_s": 1.7, "median_lifetime_ps": 17, "percent_of_heat_capacity_that_carries_half_the_heat": 0.43}, "frequency_below_which_heat_is_carried_cm-1": {"50%": 27, "90%": 106}, "percent_of_heat_by_frequency_cm-1": {"0 to 50": 79, "50 to 100": 10, "100 to 150": 3, "150 to 200": 1, "200 to 250": 1, "250 to 300": 0, "over 300": 5}, "percent_of_heat_by_branch": {"1": 27, "2": 26, "3": 21, "4": 3, "5": 1, "6": 1, "7 to 84": 20}, "modes_that_carry_the_most_heat": [{"branch": 3, "at": "q = (0, 0, 1/5)", "equivalent_wavevectors": 2, "frequency_cm-1": 27, "speed_km_per_s": 3.9, "lifetime_ps": 26, "percent_of_heat": 5.2}, {"branch": 3, "at": "q = (1/7, 0, 0)", "equivalent_wavevectors": 2, "frequency_cm-1": 27, "speed_km_per_s": 3.2, "lifetime_ps": 29, "percent_of_heat": 5.1}, {"branch": 3, "at": "q = (0, 1/5, 1/5)", "equivalent_wavevectors": 4, "frequency_cm-1": 38, "speed_km_per_s": 3.0, "lifetime_ps": 14, "percent_of_heat": 3.8}, {"branch": 2, "at": "q = (0, 1/5, 0)", "equivalent_wavevectors": 2, "frequency_cm-1": 19, "speed_km_per_s": 2.1, "lifetime_ps": 40, "percent_of_heat": 3.7}, {"branch": 1, "at": "q = (0, 0, 1/5)", "equivalent_wavevectors": 2, "frequency_cm-1": 14, "speed_km_per_s": 2.2, "lifetime_ps": 55, "percent_of_heat": 3.5}, {"branch": 2, "at": "q = (1/7, 0, 1/5)", "equivalent_wavevectors": 4, "frequency_cm-1": 21, "speed_km_per_s": 2.0, "lifetime_ps": 28, "percent_of_heat": 3.1}, {"branch": 2, "at": "q = (1/7, 0, 0)", "equivalent_wavevectors": 2, "frequency_cm-1": 17, "speed_km_per_s": 2.1, "lifetime_ps": 38, "percent_of_heat": 3.0}, {"branch": 1, "at": "q = (0, 1/5, 0)", "equivalent_wavevectors": 2, "frequency_cm-1": 18, "speed_km_per_s": 2.0, "lifetime_ps": 35, "percent_of_heat": 2.8}], "heat_capacity_weighted_anharmonic_linewidth_percent_of_frequency": 3.4, "cubic_forces_at_classical_thermal_displacements_percent_of_harmonic": 18, "four_phonon_percent_of_heat_carrying_phonons_scattering": 14, "tunnelling_percent_of_conductivity": 19}, "ground_state": {"method": "r²SCAN", "program": "dft", "energy_above_hull_meV_per_atom": 0, "magnetic_order": "none"}, "notes_on_the_results": {"notes": ["The conductivity would be 14% higher without four-phonon scattering, and unchanged in the relaxation-time approximation.", "Our own correction for the longest sound waves, which phono3py's mesh samples poorly, gives 17% of the conductivity.", "The grains' walls are taken to scatter every phonon. The conductivity in grains includes 0.24 W/(m K) of tunnelling, which was calculated again with the walls' scattering added to the modes' widths. The values by axis within one grain include tunnelling.", "Tunnelling isn't calculated again for the mean values without four-phonon scattering and with one isotope of each element, but is held at 0.24 W/(m K).", "By the fitted force constants, the lowest optical mode at Γ is 44 cm⁻¹, with 70% of its kinetic energy on Pb, 18% on Ba and 10% on O; and the lowest mode of the waves that double the cell, at q = (0, 0, 1/2), is 33 cm⁻¹, moving the atoms mostly along b, with 54% of its kinetic energy on Pb, 22% on Ba, 13% on Ge and 11% on O. Under 40 cm⁻¹ the fit can be off by tens of cm⁻¹, and can hide a weak instability. A mode can be low because its atoms are heavy, so these shares needn't show which atom is held most loosely.", "A separate calculation of its harmonic spectrum, by frozen waves, found no imaginary mode at its own wavevectors."]}, "run_times": {"this_property": ["Drawing of randomly displaced supercells: 3 s on 4 vCPUs (AMD EPYC).", "r²SCAN single point, 74 runs: from 8 s (84 atoms, 2 k-points) to 45 s (140 atoms, 6 k-points) on 16 vCPUs (AMD EPYC), summing to 23 min.", "r²SCAN DFPT permittivity and Born charges with their ground state (28 atoms, 24 k-points, further k-points of its own for the field's response): 30 s on 16 vCPUs (AMD EPYC).", "phono3py and FourPhonon, phonon Boltzmann transport with three-phonon scattering and randomly sampled four-phonon processes, after a fit of force constants to given forces (28 atoms, 175 three-phonon q-points): 10 min on 16 vCPUs (AMD EPYC).", "Together these used 8.9 vCPU-hours."]}}